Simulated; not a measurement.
{"formula": "Li2CaPuS4", "space_group": "I-4m2", "property": "refractive index and optical absorption", "method": {"name": "r²SCAN by independent particles, moved to HSE06's gap, without excitons, local fields, phonons or spin–orbit coupling", "program": "dft", "known_error": "We have no test on magnets, and in our tests on 54 other crystals with direct gaps over 1.2 eV, it missed the refractive index measured below the gap by 3% on average."}, "notes": ["In a magnet one shift for all transitions is crude, and those within an ion's own shell, which colour many such crystals, are missing. Its magnetic order, with its orbitals, has less symmetry than the given structure, and so adds to any difference between polarisations. Domains, or warmth, would average that part out. With Pu, spin–orbit coupling could lower the edge by anything from almost nothing to about 1.2 eV, and no value from this spectrum is corrected for that. If p, d or f levels of Pu form a band edge, spin–orbit coupling mixes them, which can brighten a weak or forbidden transition, though not one that parity forbids. r²SCAN misplaces the f levels of Pu, so the transitions from or to them are unreliable.", "Spin–orbit coupling, which is left out, splits a partly filled f shell, and may change the gap and this spectrum markedly.", "The onsets share the error of HSE06's gap. We have no test on such magnets, and in our tests on four magnetic dioxides of actinides HSE06 missed the measured gap by 0.3 eV on average.", "The remaining notes are on the crystal's structure and ground state.", "A partly filled 5f shell has several states in r²SCAN, and a calculation can end in one that is up to 0.1 eV per atom above the lowest, with another gap and another ranking of the magnetic orders.", "r²SCAN puts the filled 5f levels of plutonium too high and the empty ones too low, so the real gap may be much wider than r²SCAN's.", "With spin–orbit coupling a gap in r²SCAN is usually too narrow, so it needn't be nearer the real one than the gap without.", "r²SCAN can choose the wrong magnetic order, or give one to a crystal that really has none."], "caution": "Some of these results are doubtful; see the notes after them.", "values": {"refractive_index_at_long_wavelengths": 2.47, "electronic_permittivity": 6.11, "refractive_index_at_589_nm": 2.9, "refractive_index_at_589_nm_by_polarisation": {"across c": 2.84, "along c": 3.01}, "birefringence_at_long_wavelengths": 0.171, "birefringence_at_589_nm": 0.331, "abbe_number": null, "onset_of_direct_absorption_at_1_per_μm_eV": 1.78, "onset_above_band_gap_eV": 0.2, "onset_of_direct_absorption_at_10_per_μm_eV": 2.19, "direct_absorption_at_589_nm_per_μm": 7.7, "efficiency_of_an_ideal_solar_cell_0.5_μm_thick_by_direct_absorption_percent": 24.3}, "structure": {"cell": {"a": 5.475, "c": 11.168}, "sites": [["Li", "2a", 0, 0, 0], ["Li", "2c", 0, 0.5, 0.25], ["Ca", "2b", 0, 0, 0.5], ["Pu", "2d", 0, 0.5, 0.75], ["S", "4e", 0, 0, 0.2478], ["S", "4f", 0, 0.5, 0.5148]], "relaxed_in": "r²SCAN", "starting_structure": "a calculated one from the Alexandria database"}, "ground_state": {"method": "r²SCAN", "program": "dft", "energy_above_hull_meV_per_atom": 30, "magnetic_order": "antiferromagnetic", "kind_of_order_is_decided_in_this_method": false}, "notes_on_the_results": {"notes": ["Every transition is moved up by 0.72 eV, which makes the least direct gap 1.69 eV, as in HSE06. The band gap in HSE06 is 1.58 eV, and without phonons nothing is absorbed between the two.", "The transition across r²SCAN's least direct gap is weak: its Kane energy 2|p|²/m is 0.02 eV, as a mean over polarisations (0.03 across c and 0.00 along c). That is summed over the 2 transitions within about 0.03 eV of the lowest. No transition at that point up to 3.0 eV higher has a mean Kane energy of 1 eV.", "The polarisations' onsets lie close together: their spread, from where one reaches 1 per μm to where all do, is 0.03 eV.", "Up to 9 eV, the mean ε₂, smoothed by 0.1 eV, has peaks of 3.0 at 2.4 eV, 4.9 at 5.0 eV and 6.0 at 6.9 eV.", "Light of 589 nm lies above the direct gap, so the index there is the real part of a complex one, which we haven't tested and which can change fast with the wavelength. The mean index doesn't rise from 656 nm to 486, where it is 2.84 and 2.46, so it has no Abbe number.", "Sunlight (AM1.5G) offers 26.2 mA/cm² above the band gap of 1.58 eV, of which a film 500 nm thick on a mirror, with no reflection at its front, absorbs 20.7 by direct transitions. With only the radiative loss of a perfect absorber with that gap, a film's efficiency would be 24.3%.", "The order of its spins splits polarisations that the given structure makes alike, so the spread of the onsets is unsure, and the birefringence may owe something to that order.", "The remaining notes are on the crystal's structure and ground state.", "The ground state's moments on plutonium are the spins alone, without the orbital moments that spin–orbit coupling brings. The real moments on plutonium, and their order, may be quite different, or they may vanish.", "In its magnetic order, a distortion strains the crystal by up to 0.4%, which is averaged out in the structure that is given.", "Its orders lie further apart than couplings of spins could put them, mostly by their fillings of the 5f orbitals, so the order is in doubt."]}, "run_times": {"this_property": ["HSE06 single point with band energies, 2 runs (16 atoms, 3×3×3 k-mesh, bands at 7 k-points, spin-polarised): 8.2 to 8.6 min each on 16 vCPUs (Intel Xeon).", "PBEsol+U single point, 2 runs (16 atoms, 8 k-points, spin-polarised): 11 s each on 4 vCPUs (Intel Xeon).", "PBEsol+U search for the lowest filling of the orbitals (16 atoms, 8 k-points, spin-polarised, light settings): 41 s on 4 vCPUs (Intel Xeon).", "r²SCAN single point with independent-particle optics, 2 runs (16 atoms, 128 k-points, spin-polarised): 89 s (1 k-point for the optics, 57 empty bands) and 11 min (98 empty bands, k·p interpolation between the k-points) on 16 vCPUs (Intel Xeon).", "Together these used 7.9 vCPU-hours."]}}